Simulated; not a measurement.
{"material": "amorphous Hf₀.₇Ta₀.₃O₁.₃₁N₀.₅₆ on monolayer MoS₂", "family": "amorphous insulators on monolayer channels", "design": {"channel": "MoS2", "host": "Hf", "guest": "Ta", "share": 0.3, "nitrogen": 0.3}, "what": "one periodic stack of amorphous Hf₀.₇Ta₀.₃O₁.₃₁N₀.₅₆ and monolayer MoS₂, with two interfaces", "formula": "Hf28Mo12Ta12H8N24O54S24", "method": "A stack is periodic, with one perfect trigonal prismatic sheet of 12 formula units between the two faces of a film of the insulator. The film was melted and quenched alone by the learned potential PET-MAD, with every mass set to 25 u, and four hydrogens on each face, which extra anions balance (two H₂O in an oxide). Restraints kept it within 21 Å, the anions apart, and each hydrogen on an anion near its face. That potential, with D3's dispersion, laid the sheet on the film and set the stack's height. Then r²SCAN+rVV10 relaxed its atoms for up to about eight steps at Γ, and r²SCAN at one other k-point lined up the sheet and the film's middle by the potentials at their atoms. The insulator's edges are medians over 6 cells of the glass alone, which PET-MAD quenched and r²SCAN relaxed. They are from PBE0 with 1/ε∞ of exact exchange, in one snapshot of PET-MAD's zero-point and 300 K vibrations. The sheet is cut from the 2H crystal, as r²SCAN+rVV10 relaxes that. Its edges are the free sheet's in HSE06, each moved as spin–orbit coupling moves r²SCAN's. The code is our DFT code, but for the crystal, the spin–orbit shifts and the glass's ε∞, which are VASP's.", "check_against_measurements": {"summary": "This method failed its check, against 20 barriers for holes by photoemission on MoS₂ and WS₂ of one or more layers. A change of insulator was 1.31 eV off (root mean square), where 0.5 was allowed and predicting no change gives 1.28. The values were 1.0 eV off, and the worst, one each of TiO₂ and ZnO, 2.5 eV. Three changes of channel on silica were 0.95 eV off, against 0.57. Six conduction edges by internal photoemission were from 0.4 eV too low to 1.4 eV too high. These figures are from before hydrogen was tethered to the anions in the melt. The channel's gap, which the barrier for electrons subtracts, is unchecked, as are the density, the permittivity and the bonds.", "properties": {}}, "caveats": ["The barriers rest on the dipoles of the film's faces, which the potential and the assumed amount of hydrogen set, and the standard errors leave that out. The potential feels no long-range field, and nothing keeps a film unpolarised. So a stack's barriers are for the film's middle, between faces whose own can differ by 2 eV. An insulator that is grown on a sheet may meet it quite differently, and its screening of the sheet's gap isn't included.", "A stack has a gap if r²SCAN gives it over 0.3 eV at its one k-point. The others are averaged in, and the mean is unsound if they are the majority.", "By our own rule, a cell is partly crystallised if its cations' strongest Bragg peak is over half a perfect crystal's. Glassy ones have 0.15 to 0.4 of it, and some lie between.", "The hybrid's gaps of these glasses can miss those of real films by about 2 eV either way. Silica's is 9.9 eV against a measured 8.9 (Afanas'ev and Stesmans, 2000).", "The quick quench leaves defects in some films, such as molecules of water, or silicon with under four anions."], "against_photoemission": "This very pair wasn't compared. In the check's HfO₂ on multilayer MoS₂, the barrier for holes is 0.19 eV above the median of 2 series of measurements (whose values span 0.2 eV). Nitrogen moves the valence edge, and this design may miss by another amount.", "this_stack": {"electron_barrier_ev": 1.049, "hole_barrier_ev": 0.845, "r2scan_gap_at_one_k_point_ev": 1.986}, "mean_of_all_stacks": {"electron_barrier_ev": 1.289, "hole_barrier_ev": 0.604, "percent_with_a_gap": 100.0}, "partly_crystallised": false, "strongest_bragg_peak_of_the_cations": 0.212, "closest_pair_across_without_hydrogen": {"atoms": "S–O", "angstrom": 3.15}, "hydrogens_on_no_anion": 0, "oxygens_with_two_or_more_hydrogens": 1, "quench_ps": 14.7, "structure_from_learned_potential": {"lattice_angstrom": [[11.0, 0.0, 0.0], [-5.5, 9.526, 0.0], [0.0, 0.0, 24.624]], "sites_fractional": [["Mo", 0.172, 0.6715, 0.0624], ["S", 0.8399, 0.3397, 0.9992], ["S", 0.8375, 0.3364, 0.1257], ["Mo", 0.3382, 0.0051, 0.0619], ["S", 0.0047, 0.6715, 0.9998], ["S", 0.0066, 0.6721, 0.1262], ["Mo", 0.1713, 0.1715, 0.0632], ["S", 0.8392, 0.8378, 0.9997], ["S", 0.8395, 0.8396, 0.1259], ["Mo", 0.3384, 0.5053, 0.0626], ["S", 0.0057, 0.1717, 0.9997], ["S", 0.0045, 0.1719, 0.1261], ["Mo", 0.5055, 0.8387, 0.0613], ["S", 0.1719, 0.5048, 0.9992], ["S", 0.172, 0.5056, 0.1258], ["Mo", 0.5042, 0.3373, 0.0634], ["S", 0.1705, 0.005, 0.9996], ["S", 0.1729, 0.0054, 0.126], ["Mo", 0.6722, 0.6725, 0.0633], ["S", 0.3384, 0.3385, 0.0004], ["S", 0.3382, 0.3392, 0.1265], ["Mo", 0.8389, 0.0054, 0.0622], ["S", 0.5061, 0.6706, 0.9991], ["S", 0.5045, 0.6728, 0.1254], ["Mo", 0.6718, 0.1723, 0.0611], ["S", 0.3377, 0.8381, 0.9987], ["S", 0.3395, 0.8392, 0.1249], ["Mo", 0.8398, 0.5047, 0.0635], ["S", 0.5043, 0.1725, 0.9987], ["S", 0.5053, 0.1702, 0.1251], ["Mo", 0.0054, 0.8383, 0.063], ["S", 0.6726, 0.5048, 0.0024], ["S", 0.6719, 0.505, 0.1265], ["Mo", 0.0052, 0.338, 0.0626], ["S", 0.6729, 0.0054, 0.9981], ["S", 0.6715, 0.0078, 0.1234], ["Hf", 0.1053, 0.5969, 0.6065], ["N", 0.7464, 0.2902, 0.6317], ["N", 0.9293, 0.0839, 0.2891], ["Hf", 0.6385, 0.6126, 0.4988], ["Hf", 0.1486, 0.3361, 0.4511], ["O", 0.9042, 0.0999, 0.7773], ["Hf", 0.351, 0.9447, 0.5739], ["N", 0.6667, 0.8945, 0.2335], ["Ta", 0.4436, 0.667, 0.7382], ["Ta", 0.5857, 0.1096, 0.6647], ["O", 0.0847, 0.4118, 0.7998], ["Hf", 0.6583, 0.8603, 0.6156], ["O", 0.7096, 0.2482, 0.525], ["N", 0.4724, 0.9209, 0.5068], ["O", 0.3635, 0.3468, 0.6678], ["N", 0.8306, 0.5513, 0.4847], ["Ta", 0.7503, 0.6786, 0.7163], ["O", 0.1686, 0.1842, 0.4929], ["Hf", 0.3257, 0.7114, 0.4723], ["O", 0.6706, 0.6052, 0.409], ["O", 0.4963, 0.5454, 0.316], ["N", 0.2125, 0.5016, 0.6346], ["O", 0.5198, 0.8167, 0.7908], ["O", 0.3381, 0.8848, 0.8528], ["Hf", 0.7034, 0.3799, 0.8223], ["N", 0.7554, 0.9965, 0.547], ["N", 0.5635, 0.6872, 0.6748], ["Hf", 0.9266, 0.0617, 0.698], ["N", 0.6917, 0.0712, 0.8408], ["Ta", 0.7727, 0.4107, 0.698], ["N", 0.6838, 0.3093, 0.412], ["O", 0.8159, 0.3277, 0.7593], ["Hf", 0.3261, 0.1668, 0.7121], ["N", 0.7124, 0.8632, 0.3543], ["N", 0.8586, 0.8897, 0.6275], ["O", 0.7916, 0.8686, 0.737], ["Hf", 0.9232, 0.9635, 0.3824], ["O", 0.7672, 0.0697, 0.6519], ["Ta", 0.6506, 0.9249, 0.4785], ["N", 0.662, 0.5026, 0.8748], ["O", 0.1129, 0.005, 0.3424], ["N", 0.0503, 0.2741, 0.693], ["O", 0.5105, 0.936, 0.6165], ["O", 0.8488, 0.9652, 0.4564], ["O", 0.9464, 0.6543, 0.583], ["N", 0.5993, 0.6217, 0.7769], ["Hf", 0.5363, 0.6807, 0.3777], ["Hf", 0.009, 0.7494, 0.5046], ["Ta", 0.1798, 0.315, 0.635], ["O", 0.3251, 0.3774, 0.5719], ["O", 0.1669, 0.746, 0.4403], ["Ta", 0.374, 0.2876, 0.5188], ["Ta", 0.0228, 0.8788, 0.6375], ["Hf", 0.5697, 0.1554, 0.3493], ["O", 0.1973, 0.8004, 0.33], ["O", 0.4093, 0.0885, 0.6385], ["O", 0.9467, 0.2431, 0.4884], ["O", 0.7737, 0.5358, 0.759], ["Hf", 0.5432, 0.129, 0.4754], ["Ta", 0.5776, 0.6096, 0.8528], ["O", 0.0504, 0.2347, 0.871], ["O", 0.3403, 0.6727, 0.3877], ["Hf", 0.8429, 0.2431, 0.419], ["O", 0.7861, 0.2003, 0.3344], ["Hf", 0.5194, 0.5095, 0.6218], ["N", 0.6566, 0.056, 0.4262], ["O", 0.2391, 0.5141, 0.4908], ["O", 0.0248, 0.1875, 0.584], ["N", 0.969, 0.7718, 0.7064], ["N", 0.708, 0.532, 0.6549], ["O", 0.5441, 0.9978, 0.303], ["O", 0.4445, 0.4102, 0.4613], ["O", 0.1095, 0.4777, 0.2959], ["O", 0.0433, 0.4147, 0.3999], ["O", 0.312, 0.4787, 0.7521], ["N", 0.5815, 0.4357, 0.5517], ["Ta", 0.7776, 0.5107, 0.4114], ["O", 0.9879, 0.5292, 0.6816], ["Hf", 0.1336, 0.6041, 0.3549], ["O", 0.8362, 0.7789, 0.5166], ["O", 0.3154, 0.2303, 0.8762], ["O", 0.2251, 0.2907, 0.2698], ["Hf", 0.8994, 0.2479, 0.832], ["Hf", 0.2232, 0.3379, 0.8265], ["O", 0.1925, 0.8201, 0.6388], ["Hf", 0.4993, 0.0166, 0.8086], ["Hf", 0.0739, 0.2911, 0.3206], ["N", 0.5394, 0.7241, 0.4614], ["N", 0.2492, 0.339, 0.3752], ["Hf", 0.1755, 0.8017, 0.7206], ["Hf", 0.9558, 0.0088, 0.5294], ["O", 0.3093, 0.9881, 0.7472], ["Ta", 0.3703, 0.3526, 0.3197], ["N", 0.1263, 0.0643, 0.6701], ["O", 0.4065, 0.0602, 0.4042], ["O", 0.3808, 0.5097, 0.8639], ["O", 0.52, 0.2052, 0.8235], ["Hf", 0.7733, 0.4525, 0.5695], ["Ta", 0.7203, 0.9985, 0.3015], ["Hf", 0.8488, 0.2132, 0.5734], ["O", 0.9799, 0.1648, 0.3916], ["O", 0.836, 0.37, 0.8689], ["O", 0.699, 0.7984, 0.8738], ["Hf", 0.7271, 0.924, 0.8106], ["O", 0.0268, 0.8794, 0.4327], ["O", 0.2063, 0.7392, 0.5416], ["O", 0.5748, 0.0271, 0.7298], ["N", 0.388, 0.1187, 0.5252], ["O", 0.5778, 0.6793, 0.5675], ["N", 0.2765, 0.6918, 0.7263], ["O", 0.933, 0.5799, 0.3667], ["O", 0.4723, 0.2525, 0.319], ["Hf", 0.1226, 0.4731, 0.7234], ["O", 0.2568, 0.2192, 0.7741], ["Hf", 0.2043, 0.9122, 0.3901], ["O", 0.5696, 0.2632, 0.709], ["O", 0.9621, 0.4308, 0.5667], ["O", 0.0893, 0.9278, 0.5553], ["H", 0.7258, 0.8663, 0.211], ["H", 0.1271, 0.0227, 0.3041], ["H", 0.5745, 0.8647, 0.2144], ["H", 0.9635, 0.0565, 0.2552], ["H", 0.3862, 0.2142, 0.8577], ["H", 0.3472, 0.2616, 0.9128], ["H", 0.7, 0.5049, 0.9127], ["H", 0.3294, 0.8089, 0.8748]]}, "structure_after_r2scan": {"lattice_angstrom": [[11.0, 0.0, 0.0], [-5.5, 9.526, 0.0], [0.0, 0.0, 24.624]], "sites_fractional": [["Mo", 0.2545, 0.6897, 0.0591], ["S", 0.9229, 0.3573, 0.9953], ["S", 0.9202, 0.3551, 0.1225], ["Mo", 0.421, 0.0232, 0.0586], ["S", 0.0879, 0.6896, 0.9957], ["S", 0.0883, 0.69, 0.1227], ["Mo", 0.2537, 0.1889, 0.0597], ["S", 0.9207, 0.8557, 0.9953], ["S", 0.9206, 0.8571, 0.1224], ["Mo", 0.4199, 0.5226, 0.0597], ["S", 0.0889, 0.1902, 0.9957], ["S", 0.0864, 0.1885, 0.1228], ["Mo", 0.588, 0.8569, 0.0582], ["S", 0.2536, 0.5224, 0.9959], ["S", 0.2536, 0.523, 0.123], ["Mo", 0.5879, 0.3561, 0.0595], ["S", 0.2536, 0.0229, 0.9956], ["S", 0.2544, 0.0221, 0.1226], ["Mo", 0.7544, 0.6897, 0.0591], ["S", 0.4209, 0.3564, 0.9968], ["S", 0.4209, 0.356, 0.1232], ["Mo", 0.9212, 0.0233, 0.0583], ["S", 0.586, 0.6874, 0.9958], ["S", 0.5876, 0.6903, 0.1221], ["Mo", 0.7545, 0.1903, 0.058], ["S", 0.4206, 0.8562, 0.995], ["S", 0.422, 0.8571, 0.122], ["Mo", 0.9223, 0.523, 0.0595], ["S", 0.5871, 0.1905, 0.9949], ["S", 0.5881, 0.1891, 0.1222], ["Mo", 0.0874, 0.8561, 0.0591], ["S", 0.756, 0.5228, 0.9969], ["S", 0.7549, 0.5232, 0.1228], ["Mo", 0.0876, 0.3557, 0.0594], ["S", 0.7549, 0.0237, 0.9943], ["S", 0.7553, 0.0248, 0.121], ["Hf", 0.0819, 0.5915, 0.607], ["N", 0.721, 0.2839, 0.6319], ["N", 0.9095, 0.075, 0.2945], ["Hf", 0.6253, 0.6211, 0.5001], ["Hf", 0.1458, 0.3358, 0.4514], ["O", 0.8767, 0.0942, 0.779], ["Hf", 0.3248, 0.941, 0.575], ["N", 0.6417, 0.8803, 0.2367], ["Ta", 0.4151, 0.6595, 0.7393], ["Ta", 0.561, 0.1019, 0.6658], ["O", 0.0571, 0.4061, 0.8022], ["Hf", 0.6305, 0.8534, 0.6168], ["O", 0.6903, 0.2453, 0.5243], ["N", 0.4512, 0.9175, 0.508], ["O", 0.3397, 0.3407, 0.6703], ["N", 0.8129, 0.5506, 0.485], ["Ta", 0.7264, 0.6742, 0.7152], ["O", 0.1396, 0.1719, 0.4948], ["Hf", 0.3041, 0.7068, 0.4738], ["O", 0.6335, 0.5885, 0.4112], ["O", 0.4724, 0.5484, 0.3131], ["N", 0.1897, 0.4964, 0.6359], ["O", 0.4929, 0.809, 0.7921], ["O", 0.3111, 0.8741, 0.8552], ["Hf", 0.6732, 0.3706, 0.8223], ["N", 0.7351, 0.9908, 0.5482], ["N", 0.5337, 0.6778, 0.6751], ["Hf", 0.8996, 0.0539, 0.7], ["N", 0.6634, 0.0627, 0.8417], ["Ta", 0.7477, 0.4041, 0.6986], ["N", 0.6666, 0.3083, 0.4143], ["O", 0.7937, 0.3236, 0.7596], ["Hf", 0.3008, 0.1607, 0.7141], ["N", 0.6899, 0.8587, 0.3554], ["N", 0.8241, 0.8717, 0.6341], ["O", 0.763, 0.8611, 0.7388], ["Hf", 0.9063, 0.9652, 0.3824], ["O", 0.7402, 0.0623, 0.6531], ["Ta", 0.6294, 0.9223, 0.4798], ["N", 0.6274, 0.4901, 0.8753], ["O", 0.1004, 0.009, 0.3445], ["N", 0.0269, 0.2661, 0.696], ["O", 0.4839, 0.9289, 0.6173], ["O", 0.826, 0.9601, 0.4554], ["O", 0.9224, 0.6505, 0.5837], ["N", 0.5707, 0.6137, 0.7767], ["Hf", 0.512, 0.675, 0.3784], ["Hf", 0.9907, 0.7463, 0.5054], ["Ta", 0.1552, 0.3102, 0.6376], ["O", 0.2986, 0.3624, 0.5748], ["O", 0.1462, 0.7429, 0.441], ["Ta", 0.3557, 0.285, 0.5207], ["Ta", 0.9924, 0.8684, 0.6383], ["Hf", 0.5554, 0.1624, 0.3498], ["O", 0.1763, 0.7987, 0.3321], ["O", 0.3847, 0.0829, 0.6394], ["O", 0.9296, 0.2338, 0.4917], ["O", 0.7426, 0.5267, 0.7583], ["Hf", 0.5213, 0.123, 0.4759], ["Ta", 0.5501, 0.6036, 0.8528], ["O", 0.0237, 0.2289, 0.8734], ["O", 0.3184, 0.669, 0.3892], ["Hf", 0.83, 0.2443, 0.4234], ["O", 0.775, 0.1986, 0.3377], ["Hf", 0.4923, 0.5037, 0.6224], ["N", 0.6413, 0.056, 0.4277], ["O", 0.2124, 0.5116, 0.4937], ["O", 0.0003, 0.1789, 0.5875], ["N", 0.9389, 0.7563, 0.7072], ["N", 0.6804, 0.5234, 0.6528], ["O", 0.5318, 0.0084, 0.302], ["O", 0.3751, 0.3935, 0.4608], ["O", 0.0857, 0.477, 0.2971], ["O", 0.0297, 0.4134, 0.4021], ["O", 0.2826, 0.4719, 0.7537], ["N", 0.5566, 0.4311, 0.5467], ["Ta", 0.7554, 0.5078, 0.4124], ["O", 0.9619, 0.5192, 0.6807], ["Hf", 0.1106, 0.6015, 0.3568], ["O", 0.8168, 0.7792, 0.5175], ["O", 0.2957, 0.232, 0.8772], ["O", 0.1988, 0.2897, 0.2682], ["Hf", 0.8724, 0.2413, 0.8343], ["Hf", 0.196, 0.3326, 0.8279], ["O", 0.1666, 0.8118, 0.6398], ["Hf", 0.471, 0.0063, 0.8099], ["Hf", 0.0511, 0.2904, 0.3219], ["N", 0.5184, 0.7212, 0.462], ["N", 0.2315, 0.343, 0.372], ["Hf", 0.1503, 0.7965, 0.7214], ["Hf", 0.9415, 0.0148, 0.5266], ["O", 0.2849, 0.9811, 0.7485], ["Ta", 0.3494, 0.3545, 0.3158], ["N", 0.0993, 0.0501, 0.6732], ["O", 0.3916, 0.0589, 0.4032], ["O", 0.3536, 0.5066, 0.8646], ["O", 0.4911, 0.1955, 0.8235], ["Hf", 0.7497, 0.4474, 0.5707], ["Ta", 0.6984, 0.9928, 0.3032], ["Hf", 0.8268, 0.2083, 0.5743], ["O", 0.9701, 0.1666, 0.3949], ["O", 0.805, 0.362, 0.8698], ["O", 0.6743, 0.7899, 0.8751], ["Hf", 0.7011, 0.9159, 0.812], ["O", 0.0073, 0.8777, 0.4336], ["O", 0.1821, 0.736, 0.5419], ["O", 0.5497, 0.0207, 0.7313], ["N", 0.3633, 0.111, 0.5241], ["O", 0.5529, 0.6739, 0.5682], ["N", 0.2479, 0.6844, 0.7285], ["O", 0.9104, 0.5766, 0.3673], ["O", 0.458, 0.2596, 0.3194], ["Hf", 0.0918, 0.4639, 0.7256], ["O", 0.2288, 0.212, 0.7755], ["Hf", 0.1872, 0.9119, 0.3919], ["O", 0.5454, 0.2561, 0.71], ["O", 0.9373, 0.4268, 0.5673], ["O", 0.0653, 0.9245, 0.5569], ["H", 0.6799, 0.8177, 0.2244], ["H", 0.1188, 0.0275, 0.3063], ["H", 0.5709, 0.8759, 0.2093], ["H", 0.943, 0.0419, 0.2621], ["H", 0.3565, 0.2065, 0.856], ["H", 0.3518, 0.2838, 0.9083], ["H", 0.686, 0.5104, 0.9097], ["H", 0.2935, 0.7895, 0.8732]]}, "definitions": "The barrier for holes is the channel's valence edge less the insulator's, and that for electrons is the insulator's conduction edge less the channel's. By our own rule, the glass's valence edge passes over one filled level for every 20 anions, which in oxides usually puts it 0.2 to 0.7 eV under the highest, and with nitrogen can put it further. Its conduction edge passes over up to as many empty levels that are spread over fewer than ten atoms.", "run_times": ["r²SCAN and HSE06 on the channel in our DFT code, 2 runs (3 to 12 atoms): 8 to 30 s each on 16 vCPUs (AMD EPYC, Intel Xeon).", "melt, quench and vibrations of the glass with PET-MAD, 6 runs (106 atoms): 1,118 to 2,559 s each on 4 vCPUs (AMD EPYC, Intel Xeon).", "r²SCAN relaxation of the glass in our DFT code, 6 runs (106 atoms): 169 to 480 s each on 16 vCPUs (AMD EPYC).", "levels of the glass in our DFT code, once with HSE06 and twice with dielectric-dependent PBE0, 6 runs (106 atoms): 411 to 628 s each on 16 vCPUs (AMD EPYC).", "melt and quench of the film with PET-MAD, 16 runs (126 atoms): 1,849 to 2,715 s each on 4 vCPUs (AMD EPYC).", "relaxation of the sheet on the film with PET-MAD and D3, 16 runs (162 atoms): 341 to 681 s each on 4 vCPUs (AMD EPYC, Intel Xeon).", "r²SCAN+rVV10 relaxation of the stack in our DFT code, 16 runs (162 atoms): 91 to 191 s each on 16 vCPUs (AMD EPYC)."]}